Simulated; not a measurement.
{"formula": "NbCo2B2", "space_group": "P2_1/m", "property": "relaxed structure and formation energy", "method": {"name": "r²SCAN", "program": "dft", "known_error": "On alloys and other crystals with few anions or none in our tests, it missed measured formation enthalpies by 0.05 eV per atom and volumes by 1.5% on average. Its competing phases and elements may have used any of our builds. Put on one zero, their energies agreed within 0.13 meV per atom in nine of ten, but about one magnetic run in fifty ended in another state."}, "notes": ["A learned potential took the relaxation's first steps, and DFT finished it. No distortion of lower symmetry was looked for, except any that an order of spins or orbitals brings, so the crystal may be unstable against one.", "The hull is built from a list of measured and predicted phases of these elements, in the same method. Most of those were relaxed by a learned potential and then loosely by DFT, which in a few left the potential's cell as it was.", "In our tests the cohesive energies of 22 transition metals missed by 0.4 eV per atom on average, and a compound carries its elements' errors in proportion.", "The states at the Fermi level are averaged over about 0.1 eV.", "A label such as Co1 counts that element's sites, in the structure's order.", "The formation energy is relative to bcc Nb, ferromagnetic fcc Co (lower in r²SCAN than its usual form) and α-rhombohedral B.", "r²SCAN puts the magnetic metals Cr, Fe and Co too low in energy beside many of their compounds, so one that has been made can seem unstable, most of all where that element is among its competing phases. In our tests, the formation energies of CoSb, Co₂P, Zr₂Co, HfCo₂, FeGe, FeSi and Cr₃Si lay about 0.1 to 0.2 eV per atom above measured ones, but those of Pt's alloys with Cr or Fe (CrPt₃, FePt, FePt₃ and Fe₃Pt) lay about as far below."], "values": {"formation_energy_eV_per_atom": -0.429, "energy_above_hull_meV_per_atom": 69, "cohesive_energy_eV_per_atom": 6.08, "band_gap_eV": 0.0, "states_at_fermi_level_per_eV_per_atom": 0.44, "unenhanced_sommerfeld_coefficient_mJ_per_K2_per_mol_of_atoms": 1.03, "density_g_per_cm3": 8.0, "volume_Å3_per_atom": 9.64, "magnetic_order": "none", "dimensions_of_bonding": 3, "is_polar": false, "nearest_neighbours_Å": {"Co–B": 1.93, "Nb–B": 2.43}, "neighbours": {"Nb": "7 B at 2.43 to 2.58 Å, 9 Co at 2.60 to 2.93 Å and 2 Nb at 3.27 Å [1 more B at 3.22 Å]", "Co1": "5 B at 1.93 to 2.07 Å, 2 Co at 2.48 Å and 5 Nb (2 at 2.72, 2 at 2.80 and 1 at 2.93 Å)", "Co2": "4 B (2 at 2.02, 1 at 2.19 and 1 at 2.20 Å), 4 Co (2 at 2.44 and 2 at 2.45 Å) and 4 Nb (2 at 2.60, 1 at 2.67 and 1 at 2.70 Å) [CoB₄ tetrahedron]", "B1": "5 Co at 2.02 to 2.20 Å and 4 Nb (2 at 2.55 and 2 at 2.58 Å)", "B2": "4 Co (1 at 1.93, 1 at 1.94 and 2 at 2.02 Å), 2 B at 1.94 Å and 3 Nb (1 at 2.43 and 2 at 2.54 Å)"}, "lowest_mixture_of_other_formulas": [{"formula": "NbCoB2", "space_group": "Pnma", "share_of_atoms": 0.8, "formation_energy_eV_per_atom": -0.622, "structure_is_from": "our own calculations"}, {"formula": "Co", "share_of_atoms": 0.2}], "energy_above_that_mixture_meV_per_atom": 69}, "structure": {"cell": {"a": 3.628, "b": 3.272, "c": 8.153, "beta": 95}, "sites": [["Nb", "2e", 0.2075, 0.25, 0.2536], ["Co", "2e", 0.3392, 0.25, 0.904], ["Co", "2e", 0.7502, 0.25, 0.4972], ["B", "2e", 0.2786, 0.25, 0.6498], ["B", "2e", 0.8563, 0.25, 0.9859]], "relaxed_in": "r²SCAN", "before_relaxation": {"source": "a calculated one from the Alexandria database", "space_group": "P2_1/m", "cell": {"a": 3.659, "b": 3.289, "c": 8.226, "beta": 95.07}, "sites": [["Nb", "2e", 0.2068, 0.25, 0.2528], ["Co", "2e", 0.3397, 0.25, 0.9032], ["Co", "2e", 0.7501, 0.25, 0.4969], ["B", "2e", 0.2791, 0.25, 0.65], ["B", "2e", 0.8578, 0.25, 0.9858]]}}, "notes_on_the_results": {"notes": ["Another structure of this formula, one from OQMD in space group I4/mmm, lies 53 meV per atom below the crystal. That structure has a formation energy of −0.482 eV per atom and 9.5 Å³ per atom, and is listed with 5 atoms in its primitive cell. On its own mesh of k-points, that structure's gap is zero in r²SCAN.", "No lower state came from starting with parallel or opposed spins."]}, "run_times": {"relaxation_and_ground_state": ["The learned potential PET-OMat, first guess at the structure, which DFT may not use (10 atoms): 9 s on 4 vCPUs (Intel Xeon).", "r²SCAN single point, 4 runs (10 atoms): from 7 s (336 k-points, light settings) to 12 s (100 k-points, spin-polarised) on 4 vCPUs (Intel Xeon), summing to 35 s.", "r²SCAN single point, 14 runs: from 5 s (10 atoms, 360 k-points, spin-polarised, light settings) to 20 s (20 atoms, 160 k-points, spin-polarised, light settings) on 16 vCPUs, summing to 2.6 min.", "r²SCAN relaxation (10 atoms, 400 k-points, 6 steps): 9 s on 16 vCPUs (AMD EPYC).", "r²SCAN single point with band energies (10 atoms, 432 k-points, bands at 612 k-points): 11 s on 16 vCPUs (Intel Xeon).", "Together these used 50 vCPU-minutes."]}}